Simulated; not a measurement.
{"material": "amorphous Si₄₅C₂₂H₂₂N₁₁ at 2.372 g/cm³", "nominal_atomic_percent": {"C": 22.0, "H": 22.0, "N": 11.0, "Si": 45.0}, "how_its_cells_were_made": "Learned potentials (NEPs) cooled 6 melts of about 118 atoms (starting temperature 3300 to 4000 K) at 8 to 29 K/ps, at the stated density. Of several coolings of each, the amorphous one of lowest energy was annealed by the learned potential PET-MAD. The amorphous ones were 1 from NEP89 and 5 from the NEP fitted to PBEsol. VASP, in r²SCAN+rVV10 without spin, then relaxed each glass's atoms at 0 K. Springs hindered gas molecules from forming while it was hot. The density is an input. So fast a quench leaves far more dangling bonds than a real film has, and the composition may really crystallise or unmix.", "cells": 6, "density": {"method": "It's an input.", "g_per_cm3": 2.37}, "pressure": {"method": "The static pressure at that density, in r²SCAN+rVV10 by our DFT code.", "known_error": "It was within 1.5 GPa of VASP's in 19 films. It depends on the quench, and isn't a prediction of a deposited film's stress.", "gpa": -2.3}, "thermal_conductivity": {"method": "Calculated by the harmonic theory of Allen and Feldman, in r²SCAN+rVV10 without spin, by our plane-wave PAW DFT code. That relaxed each cell's atoms again at its volume, to 0.003 eV/Å, and found its force constants by perturbation theory, at 500 eV and the k-point (¼, ¼, ¼). They were interpolated to 4×4×4 wavevectors, with the long-ranged forces of the Born charges. Those forces are left out in cells 1, 2 and 3, where the filled and empty levels at that k-point, which may be a defect's, lie within 0.5 eV, and the levels there are smeared by 0.05 eV. A mode's diffusivity sums its couplings to the others by the heat flux, and we gave that sum's delta function a Gaussian's standard deviation of 1.5 to 1.6 meV, which is four spacings of the lower half of the modes. The modes have Bose–Einstein statistics, and the structure is frozen at every temperature. Anharmonicity, the long free paths of sound waves, any electrons' heat and a film's interfaces are left out.", "known_error": "It failed its check, and can read far too low. For 17 films of silicon nitride, silicon and carbon at room temperature, it gave a median 0.7 of the measured value, and 0.4 to 1.0 for eight in ten. It told them apart no better than one constant does. Hydrogenated silicon came out at a third of the measured value, and a bulk diamond-like carbon at under a tenth. Three carbon films read 0.8 to 1.5 at room temperature, and 0.4 to 0.9 at 100 K.", "numerical_tests": "In tests on ten networks' cells, more k-points moved the value at 300 K by 1% or less, and the Born charges' forces by up to 3%. Twice the atoms raised silicon's by 11%. VASP's force constants, with our own sum, agreed within about 1% in one cell.", "cautions": ["Some of these results are doubtful; see the notes after them."], "at_300_k_w_per_m_k": 0.841, "its_standard_error_over_the_cells": 0.02, "by_cell_at_300_k_w_per_m_k": {"1": 0.798, "2": 0.889, "3": 0.799, "4": 0.827, "5": 0.866, "6": 0.864}, "thermal_diffusivity_at_300_k_mm2_per_s": 0.44, "by_temperature_w_per_m_k": {"100 K": 0.375, "150 K": 0.559, "200 K": 0.687, "250 K": 0.776, "300 K": 0.841, "400 K": 0.922, "500 K": 0.969, "600 K": 0.997}, "notes_on_the_results": {"cautions": ["In every cell, halving or doubling the Gaussian changes the value at 100 K by 12 to 16%."]}}, "minimum_thermal_conductivity": {"method": "Cahill and Pohl's formula, for comparison, with the speeds of sound from Voigt's averages of VASP's r²SCAN+rVV10 elastic constants. For those a learned potential proposed how the ions follow a strain.", "known_error": "For 17 films, the value at 300 K was a median 0.75 of the measured one, and 0.55 to 1.5 for eight in ten. It told them apart no better than one constant does.", "longitudinal_and_transverse_speeds_km_per_s": [8.4, 5.13], "at_300_k_w_per_m_k": 1.5, "at_high_temperature_w_per_m_k": 2.0}, "thermodynamics": {"method": "Our harmonic sums over the same r²SCAN+rVV10 modes of our DFT code, at constant volume.", "known_error": "They weren't checked against measurements. They leave out anharmonicity, expansion, the glass transition and the configurational entropy.", "heat_capacity_j_per_g_k": {"100 K": 0.21, "150 K": 0.385, "200 K": 0.547, "250 K": 0.688, "300 K": 0.805, "400 K": 0.977, "500 K": 1.09, "600 K": 1.17}, "vibrational_entropy_at_300_k_j_per_k_and_mole_of_atoms": 10.6, "zero_point_energy_mev_per_atom": 125.0}, "vibrations": {"method": "Our sums over the same harmonic r²SCAN+rVV10 modes and Allen–Feldman diffusivities of our DFT code, with the cells pooled. A participation ratio is 1 where all atoms share a mode's energy equally.", "known_error": "They weren't checked against measurements. In four cells of various glasses, VASP's wavenumbers agreed within about 5 cm⁻¹ (root mean square). So small a cell describes the lowest band poorly, and overstates a localised mode's participation ratio.", "columns": ["per cent of the modes", "their mean diffusivity in mm²/s", "per cent of the conductivity at 300 K", "their mean participation ratio at Γ", "per cent of the infrared intensity at Γ, by the Born charges of cells 4, 5 and 6"], "by_wavenumber_per_cm": {"0 to 200": [9.1, 0.983, 35.8, 0.28, 0.6], "200 to 400": [25.3, 0.511, 45.3, 0.36, 2.8], "400 to 600": [18.3, 0.251, 12.4, 0.28, 8.1], "600 to 800": [20.4, 0.123, 4.3, 0.19, 49.3], "800 to 1000": [16.3, 0.116, 2.2, 0.15, 29.0], "1000 to 1200": [2.4, 0.012, 0.0, 0.03, 1.7], "1200 to 1400": [0.6, 0.002, 0.0, 0.02, 0.0], "1400 to 1600": [0.3, 0.007, 0.0, 0.04, 0.0], "1600 to 1800": [0.1, 0.005, 0.0, 0.01, 1.1], "1800 to 2000": [0.2, 0.002, 0.0, 0.01, 0.9], "2000 to 2200": [3.2, 0.005, 0.0, 0.02, 4.2], "2200 to 2400": [2.7, 0.004, 0.0, 0.01, 2.2], "2800 to 3000": [0.4, 0.0, 0.0, 0.01, 0.2], "3000 to 3200": [0.5, 0.001, 0.0, 0.02, 0.0], "3400 to 3600": [0.1, 0.0, 0.0, 0.01, 0.0]}}, "dielectric_response": {"method": "Perturbation theory in r²SCAN+rVV10 by our DFT code, on a shifted 2×2×2 mesh, with the ions' part from the harmonic modes at Γ. One soft mode can dominate that part in a cell, so these are medians over cells 4, 5 and 6.", "known_error": "These weren't checked against measurements, and defect levels in a quenched cell's gap can inflate them. In 16 cells the electronic constant was a median 7% above that of a method in VASP, and the static one 11%.", "electronic_dielectric_constant": 6.49, "static_dielectric_constant": 9.89, "mean_born_charges_e": {"C": -2.5, "H": -0.53, "N": -2.87, "Si": 2.17}}, "run_times": ["r²SCAN+rVV10 relaxation, perturbation theory and Allen–Feldman sums in our DFT code, 3 runs (115 to 121 atoms): 573 to 740 s each on 16 vCPUs (AMD EPYC).", "r²SCAN+rVV10 relaxation, perturbation theory with a field and Allen–Feldman sums in our DFT code, 3 runs (116 to 122 atoms): 634 to 950 s each on 16 vCPUs (AMD EPYC)."]}